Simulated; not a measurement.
{"formula": "VCo3", "space_group": "P6_3/mmc", "property": "a calculation that gave no result", "of": "relaxed structure and ground state", "method": {"name": "HSE06+D3", "program": "dft", "in_general": "The crystal is relaxed with density functional theory in a plane-wave PAW code, using HSE06+D3, with spin. That is HSE06, a hybrid functional with a quarter of exact exchange at short range, with the D3(BJ) correction for dispersion forces. DFT starts from a learned potential's guess (PET-MAD or PET-OMat) where that lies near the starting structure, and from the starting structure too where the guess goes far. A few collinear magnetic orders are tried wherever a moment survives, and the relaxation keeps the starting symmetry unless such an order lowers it. All this is at 0 K, for perfectly ordered crystals, without zero-point energy, spin–orbit coupling or a Hubbard U. Here r²SCAN+rVV10 relaxes each crystal first and searches its magnetic orders. HSE06+D3 then relaxes it again on a coarser k-mesh, and its energy is corrected to the usual mesh by the change that r²SCAN+rVV10 shows between the two. That leaves an error of about 2 meV per atom in an insulator, and up to 20 in a metal. Where both functionals give a crystal no moments and a gap of over 0.15 eV, and r²SCAN+rVV10 shows that the coarser mesh displaces its structure, that is corrected in the same way. D3's coefficients go by a smooth count of each atom's neighbours, in which each is weighed by its distance against the two covalent radii. That can be far from the usual coordination number, which therefore doesn't show whether they are steady. In many salts of Tl⁺, In⁺, Ge²⁺ and Mo⁶⁺ the count falls enough, as the cell swells, for the coefficients to grow. That can give a false, swollen minimum, as in rock-salt TlCl, where Tl's six bonds count as fewer than three. Its volume comes out 19% above r²SCAN+rVV10's. A ground state's report says so where that may have happened."}, "notes": ["Its times may leave out other runs that it had begun."], "structure": {"relaxed_in": null, "starting_structure": "a calculated one from the Materials Project", "before_relaxation": {"space_group": "P6_3/mmc", "cell": {"a": 4.924, "c": 12.012}, "sites": [["V", "2b", 0, 0, 0.25], ["V", "4f", "1/3", "2/3", 0.089], ["Co", "6h", 0.5047, 0.0094, 0.25], ["Co", "12k", 0.1662, 0.3324, 0.5825]]}}, "notes_on_the_results": {"notes": ["The electrons did not reach self-consistency."]}, "run_times": {"this_calculation": ["r²SCAN+rVV10 single point (24 atoms, 50 k-points, spin-polarised): 62 s on 4 vCPUs (AMD EPYC).", "r²SCAN+rVV10 single point, 43 runs (24 atoms, 147 k-points, spin-polarised, light settings): 17 s to 12 min each on 16 vCPUs, summing to 1.7 h.", "r²SCAN+rVV10 single point, 37 runs (spin-polarised, light settings): from 35 s (24 atoms, 147 k-points) to 26 min (48 atoms, 98 k-points) on 32 vCPUs, summing to 3.9 h.", "r²SCAN+rVV10 relaxation (24 atoms, 192 k-points, spin-polarised, 6 steps): 29 s on 16 vCPUs (AMD EPYC).", "r²SCAN+rVV10 single point (24 atoms, 147 k-points, light settings): 13 s on 4 vCPUs (AMD EPYC).", "r²SCAN+rVV10 single point, 6 runs (24 atoms, spin-polarised): from 8 s (147 k-points, light settings) to 68 s (400 k-points) on 16 vCPUs, summing to 2.5 min.", "r²SCAN+rVV10 single point, with its SCF unconverged, 22 runs (spin-polarised, light settings): from 2.6 min to 25 min (both of those: 24 atoms, 147 k-points) on 16 vCPUs, summing to 2.9 h.", "HSE06+D3 single point, 4 runs (24 atoms, 50 k-points, spin-polarised): 6.1 to 21 min each on 32 vCPUs (AMD EPYC), summing to 56 min.", "HSE06+D3 relaxation, with its SCF unconverged, 2 runs (24 atoms, 50 k-points, spin-polarised): 1.7 to 2.0 min each on 32 vCPUs (AMD EPYC).", "Together these used 233 vCPU-hours."]}}